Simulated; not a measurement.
{"formula": "Co9S8", "space_group": "Fm-3m", "property": "altermagnetism and spin splitting", "method": {"name": "r²SCAN", "program": "dft", "known_error": "Its classing of a given order agreed with a second analysis for all 137 antiferromagnets in our tests, so it is as sure as the calculated order and structure."}, "notes": ["The remaining notes are on the crystal's structure and ground state.", "r²SCAN puts the magnetic metals Cr, Fe and Co too low in energy beside many of their compounds, so this crystal's energy above the hull may be too high."], "caution": "The crystal's structure or ground state is in some doubt; see the notes after the results.", "values": {"is_altermagnet": false, "largest_spin_moment_within_a_sphere_μB": 0.29}, "structure": {"cell": {"a": 9.724}, "sites": [["Co", "4a", 0, 0, 0], ["Co", "32f", 0.3738, 0.3738, 0.3738], ["S", "8c", 0.25, 0.25, 0.25], ["S", "24e", 0.2387, 0, 0]], "relaxed_in": "r²SCAN", "starting_structure": "a measured one from the Crystallography Open Database"}, "ground_state": {"method": "r²SCAN", "program": "dft", "energy_above_hull_meV_per_atom": 50, "magnetic_order": "antiferromagnetic", "kind_of_order_is_decided_in_this_method": false}, "notes_on_the_results": {"notes": ["In the calculated order, spins are opposed in 1/3 of the Co2–Co2 pairs at 2.45 Å and in 2/3 at 3.40 Å. An element's sites are numbered as they come in the structure. The real crystal's pattern can be another.", "It isn't an altermagnet, since an inversion takes one spin's atoms to the other's, which makes the two spins' bands the same at every k-point. None of the orders that were searched is one.", "The remaining notes are on the crystal's structure and ground state.", "Its volume ends 6% smaller than in the measured structure from which it began, which is beyond the usual error.", "An atom of Co has a shortest bond of 2.32 Å, against 2.48 in the starting structure. So it may have ended in a lower spin state than the real crystal's, and then the structure, moments and gap aren't the real one's.", "Learned potentials relaxed some other structures of this formula and put them higher, and DFT didn't calculate them, so one may still be lower.", "The magnetic order is undecided, since the lowest states are too close to rank with confidence. DFT often gives a metal weak moments that the real one lacks, so this one's may not be real."]}}